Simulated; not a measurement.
{"series": "1.93 guests per nm² at the asymmetric 86° boundary (8 -9 1 5)/(4 -3 -1 -15) of Ru (hcp)", "what_changes": "the guest", "about": "These values are gathered from the members' own records, and the series may have further members that aren't given here. A pair of members is compared in the methods that have both. The methods disagree on it if two put it in opposite orders, each by more than any stated margin, and it's otherwise too close to tell if one is within that margin. Signs are counted likewise. A percentage is null where the mean size is within the margin. Agreement between methods doesn't show that they're right.", "quantities": [{"quantity": "the added specific resistance at 300 K, in fΩ m²", "methods_and_checks": ["Plane-wave DFT, of one flat boundary in a small repeat, which r²SCAN relaxed from learned potentials' proposals. Clean, it has about 0.81 fΩ m² in r²SCAN. A resistance is from the Landauer transmission, and leaves out the perfect crystals' ballistic one. We found no usable measurement of what a known amount of an impurity adds to a boundary's resistance. On elemental metals' clean boundaries this method missed its lab check, as in earlier studies, since real polycrystals resisted up to several times as much. These energies haven't been compared with measurements."], "members": [{"member": "C", "r²SCAN": 0.012, "PBEsol": 0.011, "LAK": 0.012}, {"member": "O", "note": "The host has changed its form, which the added resistance includes. With the guests taken out again, r²SCAN relaxes it to 0.65 eV a repeat above the clean form, where it has 0.752 fΩ m² against the clean form's 0.814.", "r²SCAN": 0.026, "PBEsol": 0.021, "LAK": 0.03}], "agreement": {"margin": 0.01, "all methods": {"on_each_member's_sign": {"agree": 2, "disagree": 0}, "on_each_pair's_order": {"agree": 0, "disagree": 0, "too_close_to_tell": 1}}, "PBEsol against r²SCAN": {"on_each_member's_sign": {"agree": 2, "disagree": 0}, "on_each_pair's_order": {"agree": 0, "disagree": 0, "too_close_to_tell": 1}, "mean_difference": -0.003, "mean_absolute_difference_as_percent_of_the_mean_size": 15.8, "mean_absolute_difference_in_changes_between_members_as_percent_of_their_mean_size": 28.6}, "LAK against r²SCAN": {"on_each_member's_sign": {"agree": 2, "disagree": 0}, "on_each_pair's_order": {"agree": 1, "disagree": 0}, "mean_difference": 0.002, "mean_absolute_difference_as_percent_of_the_mean_size": 10.5, "mean_absolute_difference_in_changes_between_members_as_percent_of_their_mean_size": 28.6}}}, {"quantity": "the segregation energy from the bulk, in eV for each guest, which favours the boundary if negative", "methods_and_checks": ["Plane-wave DFT, of one flat boundary in a small repeat, which r²SCAN relaxed from learned potentials' proposals. Clean, it has about 0.81 fΩ m² in r²SCAN. A resistance is from the Landauer transmission, and leaves out the perfect crystals' ballistic one. We found no usable measurement of what a known amount of an impurity adds to a boundary's resistance. On elemental metals' clean boundaries this method missed its lab check, as in earlier studies, since real polycrystals resisted up to several times as much. These energies haven't been compared with measurements."], "members": [{"member": "C", "r²SCAN": -1.55, "PBEsol": -1.62, "RPBE": -1.36}, {"member": "O", "note": "The host has changed its form, which the added resistance includes. With the guests taken out again, r²SCAN relaxes it to 0.65 eV a repeat above the clean form, where it has 0.752 fΩ m² against the clean form's 0.814.", "r²SCAN": -2.76, "PBEsol": -2.83, "RPBE": -2.6}], "agreement": {"margin": 0.1, "all methods": {"on_each_member's_sign": {"agree": 2, "disagree": 0}, "on_each_pair's_order": {"agree": 1, "disagree": 0}}, "PBEsol against r²SCAN": {"on_each_member's_sign": {"agree": 2, "disagree": 0}, "on_each_pair's_order": {"agree": 1, "disagree": 0}, "mean_difference": -0.07, "mean_absolute_difference_as_percent_of_the_mean_size": 3.2, "mean_absolute_difference_in_changes_between_members_as_percent_of_their_mean_size": 0.0}, "RPBE against r²SCAN": {"on_each_member's_sign": {"agree": 2, "disagree": 0}, "on_each_pair's_order": {"agree": 1, "disagree": 0}, "mean_difference": 0.175, "mean_absolute_difference_as_percent_of_the_mean_size": 8.1, "mean_absolute_difference_in_changes_between_members_as_percent_of_their_mean_size": 2.5}}}]}